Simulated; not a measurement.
{"formula": "HfIrCuIn", "space_group": "F-43m", "property": "orbital make-up of the electronic states", "method": {"name": "r²SCAN, with Löwdin's projections of the states", "program": "our DFT code", "known_error": "In our tests on 61 crystals, our DFT code and VASP agreed within 0.05 eV on a centre and 1 point on a share nine times in ten, but another choice of orbitals often changes a share by 10 to 60% of itself, and typically moves a centre by 0.1 eV, or by 0.3 for an early metal's d and 0.7 for a metal's p."}, "notes": ["Our DFT code projects the states on free atoms' orbitals, made orthogonal by Löwdin's method, and our own script averages over energy, so counts and shares are approximate.", "A shell's centre is the mean energy of the middle 80% of its filled states, over all its element's atoms, and its marks are the means around their 10% and 90% points. Its count includes its share of the bonds, so a formally empty shell has one too.", "Energies are from the Fermi level, and states are counted down to −12 eV, or −17 for Hf 5d, In 5s and In 5p. A shell may have gaps between its marks, so its centre is a mean and needn't be a level. Weight in a distant band can pull a mark far out, and the centre too.", "Densities of states are of both spins, and are converged to about 5%, except beside narrow peaks and in dips. Those at the Fermi level are averaged over about 0.1 eV, so beside a steep edge they take in its tail.", "The rest of the states lies in shells that aren't named, such as most elements' outer s, or in no orbital, as between the atoms. Most metals' empty p shells aren't projected on, so their neighbours' counts and shares take in part of that weight.", "These states are calculated without spin–orbit coupling, which would split Hf 5d, In 5p and Ir 5d."], "structure": {"cell": {"a": 6.438}, "sites": [["Hf", "4a", 0, 0, 0], ["Ir", "4c", 0.25, 0.25, 0.25], ["Cu", "4d", 0.75, 0.75, 0.75], ["In", "4b", 0.5, 0.5, 0.5]], "relaxed_in": "r²SCAN", "starting_structure": "a calculated one from the Open Quantum Materials Database"}, "values": {"filled_shells": {"Hf 5d": {"electrons_per_atom": 3.1, "centre_eV": -2.89, "lower_mark_eV": -6.0, "upper_mark_eV": -0.4}, "Ir 5d": {"electrons_per_atom": 8.1, "centre_eV": -2.86, "lower_mark_eV": -4.6, "upper_mark_eV": -1.3}, "Cu 3d": {"electrons_per_atom": 9.7, "centre_eV": -3.39, "lower_mark_eV": -4.2, "upper_mark_eV": -2.3}, "In 5s": {"electrons_per_atom": 1.1, "centre_eV": -6.91, "lower_mark_eV": -8.8, "upper_mark_eV": -2.3}, "In 5p": {"electrons_per_atom": 2.5, "centre_eV": -3.61, "lower_mark_eV": -6.4, "upper_mark_eV": -0.6}}, "states_at_the_fermi_level_per_eV_per_atom": 0.54, "mean_states_per_eV_per_atom_in_ranges_from_the_fermi_level": {"−1.5 to 0 eV": 0.5, "−0.3 to 0 eV": 0.59, "0 to 0.3 eV": 0.54, "0 to 1.5 eV": 0.28}, "shares_at_the_fermi_level_percent": {"Hf 5d": 42, "Ir 5d": 21, "In 5p": 18, "Cu 3d": 10, "In 5s": 2, "the rest": 8}, "states_at_the_fermi_level_per_eV_per_atom_of_its_element": {"Hf 5d": 0.91, "Ir 5d": 0.45, "Cu 3d": 0.21, "In 5s": 0.033, "In 5p": 0.4}}, "ground_state": {"method": "r²SCAN", "program": "our DFT code", "energy_above_hull_meV_per_atom": 72, "magnetic_order": "none"}, "notes_on_the_results": {"notes": ["Within 1.5 eV of the Fermi level the density of states, per eV and atom and averaged over about 0.1 eV, is highest (0.65) at −0.35 eV. It stays above half of that from −1.38 to +0.42 eV. Within 1.5 eV of the Fermi level it is lowest (0.058) at +0.60 eV."]}, "run_times": {"this_property": ["Our DFT code, r²SCAN single point with density of states (4 atoms, 10×10×10 k-mesh, 18×18×18 k-mesh for the density of states): 32 s on 4 vCPUs (AMD EPYC)."]}}